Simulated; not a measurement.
{"formula": "Na2ZnSiO4", "space_group": "Pc", "property": "lattice thermal conductivity", "of": {"temperature_K": 600}, "method": {"name": "the phonons' Boltzmann equation with three-phonon, four-phonon and isotope scattering, and wave-like tunnelling between branches, on forces from r²SCAN", "program": "The DFT code, phono3py 4.13 and FourPhonon 1.3, with our own scripts for the force constants", "known_error": "In our test of r²SCAN near 300 K on 7 crystals with such strongly damped phonons, it was typically a factor of 1.4 from the measured value, and mostly too low."}, "notes": ["The conductivity is a mean over directions, for the perfect lattice as it is at 0 K, whether or not that survives to this temperature.", "The force constants were fitted to the forces in 142 randomly displaced supercells, with Born charges found by perturbation theory with r²SCAN.", "The strongest bonds set the cubic forces' share, which says little of a loosely held atom.", "The carriers' medians are weighted by the heat that each mode carries, and that of the free path needn't be the product of the other two. These medians follow whichever modes still carry the heat, so more scattering can raise them.", "Branches are counted from the lowest at each wavevector.", "The phonons' mesh has 405 wavevectors, and a listed mode's share of the heat is that of all its equivalent wavevectors together. The modes nearest Γ also stand for the longer waves that the mesh misses, so their shares, and those of the lowest frequencies, depend on the mesh. The four-phonon rates are sampled at random, so the lifetime and share of a mode that is scattered mostly that way can be far off.", "Tunnelling between branches is in the conductivity, and is left out of the shares of the heat and of the medians.", "An element's sites are numbered in the order in which the structure lists them.", "Wavevectors q are in the reciprocal axes of the conventional cell.", "The remaining notes are on the crystal's structure and ground state.", "The gap in r²SCAN is typically 20 to 30% too narrow, by our tests."], "caution": "Some of these results are doubtful; see the notes after them.", "structure": {"cell": {"a": 5.234, "b": 5.447, "c": 8.751, "beta": 126.93}, "sites": [["Na", "2a", 0, 0.1836, 0], ["Na", "2a", 0.2597, 0.3223, 0.7552], ["Zn", "2a", 0.496, 0.188, 0.5058], ["Si", "2a", 0.7392, 0.3128, 0.2532], ["O", "2a", 0.0711, 0.2092, 0.4471], ["O", "2a", 0.4563, 0.2896, 0.28], ["O", "2a", 0.6291, 0.1584, 0.0613], ["O", "2a", 0.7904, 0.3976, 0.7258]], "relaxed_in": "r²SCAN", "starting_structure": "a measured one from the Crystallography Open Database"}, "values": {"conductivity_W_per_m_K": 2.7, "conductivity_by_axis_W_per_m_K": {"a": 2.6, "b": 2.2, "c": 2.9}, "principal_conductivities_W_per_m_K": [2.2, 2.6, 3.3], "isotopically_pure_conductivity_W_per_m_K": 2.7, "conductivity_in_100_nm_grains_W_per_m_K": 2.2, "conductivity_by_axis_within_one_100_nm_grain_W_per_m_K": {"a": 2.2, "b": 1.7, "c": 2.4}, "frequency_below_which_heat_is_carried_in_100_nm_grains_cm-1": {"50%": 63, "90%": 156}, "percent_of_heat_by_the_lowest_three_branches_in_100_nm_grains": 76, "lattice_thermal_diffusivity_mm2_per_s": 0.89, "isochoric_heat_capacity_MJ_per_m3_K": 3.02, "heat_carriers": {"median_free_path_nm": 24, "median_speed_km_per_s": 3.4, "median_lifetime_ps": 5.8, "percent_of_heat_capacity_that_carries_half_the_heat": 0.36}, "frequency_below_which_heat_is_carried_cm-1": {"50%": 54, "90%": 137}, "percent_of_heat_by_frequency_cm-1": {"0 to 40": 32, "40 to 60": 26, "60 to 80": 20, "80 to 100": 6, "100 to 120": 4, "120 to 140": 3, "140 to 160": 2, "160 to 180": 2, "180 to 200": 1, "over 200": 4}, "percent_of_heat_by_branch": {"1": 28, "2": 33, "3": 20, "4": 3, "5": 2, "6": 2, "7 to 48": 12}, "modes_that_carry_the_most_heat": [{"branch": 2, "at": "q = (0, 0, 1/5)", "equivalent_wavevectors": 2, "frequency_cm-1": 37, "speed_km_per_s": 4.0, "lifetime_ps": 26, "percent_of_heat": 4.0}, {"branch": 2, "at": "q = (0, 1/9, 1/5)", "equivalent_wavevectors": 4, "frequency_cm-1": 41, "speed_km_per_s": 3.5, "lifetime_ps": 16, "percent_of_heat": 3.2}, {"branch": 2, "at": "q = (0, 1/9, 0)", "equivalent_wavevectors": 2, "frequency_cm-1": 26, "speed_km_per_s": 3.7, "lifetime_ps": 30, "percent_of_heat": 3.0}, {"branch": 2, "at": "q = (1/9, 1/9, −1/45)", "equivalent_wavevectors": 4, "frequency_cm-1": 39, "speed_km_per_s": 3.9, "lifetime_ps": 13, "percent_of_heat": 2.9}, {"branch": 3, "at": "q = (1/9, 1/9, −1/45)", "equivalent_wavevectors": 4, "frequency_cm-1": 65, "speed_km_per_s": 5.9, "lifetime_ps": 5.6, "percent_of_heat": 2.9}, {"branch": 3, "at": "q = (1/9, 1/9, −2/9)", "equivalent_wavevectors": 4, "frequency_cm-1": 68, "speed_km_per_s": 6.1, "lifetime_ps": 5.0, "percent_of_heat": 2.9}, {"branch": 1, "at": "q = (0, 0, 1/5)", "equivalent_wavevectors": 2, "frequency_cm-1": 36, "speed_km_per_s": 3.7, "lifetime_ps": 19, "percent_of_heat": 2.6}, {"branch": 2, "at": "q = (1/9, 1/9, −2/9)", "equivalent_wavevectors": 4, "frequency_cm-1": 39, "speed_km_per_s": 3.6, "lifetime_ps": 12, "percent_of_heat": 2.6}], "heat_capacity_weighted_anharmonic_linewidth_percent_of_frequency": 6.0, "cubic_forces_at_classical_thermal_displacements_percent_of_harmonic": 24, "four_phonon_percent_of_heat_carrying_phonons_scattering": 19, "tunnelling_percent_of_conductivity": 22}, "ground_state": {"method": "r²SCAN", "program": "dft", "energy_above_hull_meV_per_atom": 0, "magnetic_order": "none"}, "notes_on_the_results": {"notes": ["The direction of the lowest principal value lies along b.", "The conductivity would be 20% higher without four-phonon scattering, and unchanged in the relaxation-time approximation.", "Our own correction for the longest sound waves, which phono3py's mesh samples poorly, gives 15% of the conductivity.", "The grains' walls are taken to scatter every phonon. The conductivity in grains includes 0.60 W/(m K) of tunnelling, which was calculated again with the walls' scattering added to the modes' widths. The values by axis within one grain include tunnelling.", "Tunnelling isn't calculated again for the mean values without four-phonon scattering and with one isotope of each element, but is held at 0.60 W/(m K).", "By the fitted force constants, the lowest optical mode at Γ is 100 cm⁻¹, with 47% of its kinetic energy on Zn, 30% on O (12% on O1) and 19% on Na (15% on Na1); and the lowest mode of the waves that double the cell, at q = (1/2, 0, 0), is 59 cm⁻¹, with 40% of its kinetic energy on O (15% on O4), 37% on Na (21% on Na2 and 16% on Na1) and 22% on Zn. A mode can be low because its atoms are heavy, so these shares needn't show which atom is held most loosely.", "At 600 K its phonons are strongly damped. Heat then also shifts their frequencies, which is left out, and can change the value by a third or more.", "A separate calculation of its harmonic spectrum, by frozen waves, found no imaginary mode at its own wavevectors."]}, "run_times": {"this_property": ["Drawing of randomly displaced supercells: 5 s on 4 vCPUs (AMD EPYC).", "r²SCAN single point, 141 runs: from 7 s (48 atoms, 6 k-points) to 61 s (80 atoms, 6 k-points) on 4 vCPUs, summing to 49 min.", "r²SCAN single point, 5 runs: from 6 s (80 atoms, 4 k-points) to 10 s (80 atoms, 2×2×2 k-mesh) on 16 vCPUs, summing to 40 s.", "r²SCAN DFPT permittivity and Born charges with their ground state (16 atoms, 54 k-points, further k-points of its own for the field's response): 32 s on 4 vCPUs (Intel Xeon 6975P-C).", "phono3py and FourPhonon, phonon Boltzmann transport with three-phonon scattering and randomly sampled four-phonon processes, after a fit of force constants to given forces (16 atoms, 405 three-phonon q-points): 8.8 min on 16 vCPUs (AMD EPYC).", "Together these used 5.8 vCPU-hours."]}}